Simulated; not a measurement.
{"formula": "PdAuF6", "space_group": "P-1", "property": "refractive index and optical absorption", "method": {"name": "r²SCAN by independent particles, moved to HSE06's gap, without excitons, local fields, phonons or spin–orbit coupling", "program": "dft", "known_error": "We have no test on magnets, and in our tests on 54 other crystals with direct gaps over 1.2 eV, it missed the refractive index measured below the gap by 3% on average."}, "notes": ["Spin–orbit coupling, which is left out, may change the gap and this spectrum.", "The onsets share the error of HSE06's gap. We have no test on such magnets, and in our tests on 44 magnetic insulators of 3d metals HSE06 missed the measured gap by 0.7 eV on average.", "The remaining notes are on the crystal's structure and ground state.", "With spin–orbit coupling a gap in r²SCAN is usually too narrow, so it needn't be nearer the real one than the gap without.", "r²SCAN can choose the wrong magnetic order, or give one to a crystal that really has none."], "caution": "Some of these results are doubtful; see the notes after them.", "structure": {"cell": {"a": 5.225, "b": 4.92, "c": 5.384, "alpha": 70.69, "beta": 69.62, "gamma": 59.08}, "sites": [["Pd", "1a", 0, 0, 0], ["Au", "1h", 0.5, 0.5, 0.5], ["F", "2i", 0.072, 0.7392, 0.7569], ["F", "2i", 0.2457, 0.61, 0.2237], ["F", "2i", 0.3549, 0.0493, 0.7775]], "relaxed_in": "r²SCAN", "starting_structure": "a calculated one from the Alexandria database"}, "values": {"refractive_index_at_long_wavelengths": 2.28, "electronic_permittivity": 5.2, "refractive_index_at_589_nm": 2.91, "refractive_index_at_589_nm_by_polarisation": {"at 24° from b": 2.33, "at 52° from c": 2.7, "at 40° from c": 3.57}, "birefringence_at_long_wavelengths": 0.462, "birefringence_at_589_nm": 1.245, "abbe_number": null, "onset_of_direct_absorption_at_1_per_μm_eV": 2.24, "onset_above_band_gap_eV": 0.51, "onset_of_direct_absorption_at_10_per_μm_eV": 2.35, "direct_absorption_at_589_nm_per_μm": 0, "efficiency_of_an_ideal_solar_cell_0.5_μm_thick_by_direct_absorption_percent": 13.1}, "ground_state": {"method": "r²SCAN", "program": "dft", "energy_above_hull_meV_per_atom": 53, "magnetic_order": "antiferromagnetic"}, "notes_on_the_results": {"notes": ["Every transition is moved up by 1.30 eV, which makes the least direct gap 2.12 eV, as in HSE06. The band gap in HSE06 is 1.72 eV, and without phonons nothing is absorbed between the two.", "The transition across r²SCAN's least direct gap is forbidden or nearly so: its Kane energy 2|p|²/m is under 0.01 eV. No transition at that point up to 3.0 eV higher has a mean Kane energy of 1 eV.", "Some polarisation reaches 1 per μm at 2.20 eV, and at 2.31 eV all of them do, a spread of 0.11 eV. The first polarisation lies at 29° from b and the last at 51° from c, 74° apart.", "Up to 9 eV, the mean ε₂, smoothed, has peaks of 9.6 at 2.5 eV, 6.5 at 3.5 eV, 2.5 at 5.8 eV and 4.1 at 7.1 eV.", "The mean index doesn't rise from 656 nm to 486, where it is 2.66 and 2.05, so it has no Abbe number.", "Sunlight (AM1.5G) offers 21.9 mA/cm² above the band gap of 1.72 eV, of which a film 500 nm thick on a mirror, with no reflection at its front, absorbs 10.1 by direct transitions. With only the radiative loss of a perfect absorber with that gap, a film's efficiency would be 13.1%. With so indirect a gap a real film also absorbs with a phonon's help, as silicon does, and could be far more efficient. That is as uncertain as the absorption near the edge.", "The shift exceeds the gap that it corrects, so the strength of the absorption near the edge is uncertain. Where that absorption is strong, the index is uncertain too, even at long wavelengths. In a magnet one shift for all transitions is crude, and those within an ion's own shell, which colour many such crystals, are missing. Local fields would lower the index and the absorption most for light polarised perpendicular to its layers. In our tests on four layered semiconductors, that index less the one within the layers was 0.2 to 0.6 too high, so a large birefringence may be half the real one, and a small one many times too small or of the wrong sign. If p, d or f levels of Au form a band edge, spin–orbit coupling mixes them, which can brighten a weak or forbidden transition, though not one that parity forbids, and can shrink the spread between polarisations.", "The remaining notes are on the crystal's structure and ground state.", "Started from a learned potential's guess instead, DFT relaxes the crystal into another form, with space group P-1 and 13.82 Å³ per atom, which is 9 meV per atom lower, and which the energy above the hull doesn't count.", "Without a U, the gap in r²SCAN of a compound with moments on an open d shell can be several times too narrow."]}, "run_times": {"this_property": ["HSE06 single point with band energies (16 atoms, 36 k-points, bands at 6 k-points, spin-polarised): 46 s on 16 vCPUs (AMD EPYC).", "r²SCAN single point with independent-particle optics, 2 runs (16 atoms, 192 k-points, spin-polarised): 30 s (1 k-point for the optics, 31 empty bands) and 9.9 min (58 empty bands) on 16 vCPUs (AMD EPYC).", "Together these used 3.0 vCPU-hours."]}}